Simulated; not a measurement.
{"formula": "NaBa3NbO6", "space_group": "R-3c", "property": "effective masses", "method": {"name": "r²SCAN without spin–orbit coupling or phonons, as the bare bands' conductivity masses, averaged over each edge's carriers at 300 K", "program": "The DFT code and BoltzTraP2 26.3.1", "known_error": "We have no test on bands as narrow as its holes', whose masses depend strongly on the functional, and whose real carriers often hop as small polarons, while in our tests the electrons' masses of 12 semiconductors were 8% off HSE06's."}, "notes": ["A carrier's mass is the harmonic mean over directions.", "The distance to the next band is the least at one k-point, among the states within 0.1 eV of the edge.", "Coordinates of k are in the reciprocal axes of the conventional cell.", "The remaining notes are on the crystal's structure and ground state.", "In a wide-gap oxide of Ti, V, Nb, Ta, Mo or W, the gap in r²SCAN is typically 0 to 15% below the measured edge of absorption, by our tests."], "values": {"electron_mass_mₑ": 1.2, "electron_masses_by_direction_mₑ": {"in the ab plane": 1.6, "along c": 0.74}, "electron_density_of_states_mass_mₑ": 2.6, "effective_density_of_conduction_states_at_300_K_per_cm3": 1e+20, "conduction_bottom_at": "zone-boundary point k = (0.5, 0.5, 0)", "distance_to_the_next_conduction_band_eV": 0.35, "hole_mass_mₑ": 4.7, "hole_masses_by_direction_mₑ": {"in the ab plane": 6.0, "along c": 3.4}, "hole_density_of_states_mass_mₑ": 11, "effective_density_of_valence_states_at_300_K_per_cm3": 8.7e+20, "valence_top_at": "zone-boundary point k = (0.5, 0.5, 0)", "distance_to_the_next_valence_band_eV": 0.0}, "structure": {"cell": {"a": 10.29, "c": 11.934}, "sites": [["Na", "6a", 0, 0, 0.25], ["Ba", "18e", 0.3525, 0, 0.25], ["Nb", "6b", 0, 0, 0], ["O", "36f", 0.0204, 0.1688, 0.4019]], "relaxed_in": "r²SCAN", "starting_structure": "a calculated one from the Materials Project"}, "ground_state": {"method": "r²SCAN", "program": "dft", "energy_above_hull_meV_per_atom": 0, "magnetic_order": "none"}, "run_times": {"this_property": ["r²SCAN single point with band energies, 5 runs (22 atoms, 32 k-points): from 9 s (bands at 26 k-points) to 39 s (bands at 320 k-points) on 16 vCPUs (AMD EPYC), summing to 2.1 min.", "BoltzTraP2, band interpolation and Boltzmann transport (22 atoms, 14 bands, 412 irreducible k-points): 5 s on 4 vCPUs (AMD EPYC).", "Together these used 34 vCPU-minutes."]}}